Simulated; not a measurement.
{"formula": "C3H6N6O5", "space_group": "P2_1/c", "property": "relaxed structure and formation energy", "method": {"name": "r²SCAN+rVV10", "program": "dft", "known_error": "On molecular and organic crystals with hydrogen in our tests, none with a Hubbard U, it put 14 formation energies 0.1 eV per atom below their measured enthalpies, and made volumes 5% too small, on average. Its competing phases and elements may have used any of our builds. Put on one zero, their energies agreed within 0.13 meV per atom in nine of ten, but about one magnetic run in fifty ended in another state."}, "notes": ["The hull is built from a list of measured and predicted phases of these elements, in the same method. Most of those were relaxed by a learned potential and then loosely by DFT, which in a few left the potential's cell as it was.", "The formation energy leaves out zero-point energy, which matters with so much hydrogen, and in our tests those of compounds rich in N–H bonds lay 0.06 to 0.19 eV per atom below their measured enthalpies.", "The cohesive energy is relative to free atoms, and not to free molecules.", "An organic compound can lie far above the hull and still keep, since its bonds change only over high barriers.", "The groups are judged by their atoms' distances, and leave out bonds to metals.", "A label such as C1 counts that element's sites, in the structure's order.", "The formation energy is relative to graphite, H₂ molecules, O₂ molecules and N₂ molecules.", "Our list of phases has no other structure of this formula, so none was compared.", "In a crystal of molecules, the gap in r²SCAN+rVV10 was typically 35 to 45% narrower than by G₀W₀ in our tests."], "values": {"formation_energy_eV_per_atom": -0.272, "energy_above_hull_meV_per_atom": 468, "cohesive_energy_eV_per_atom": 4.28, "band_gap_eV": 2.26, "gap_is_direct": true, "least_direct_gap_eV": 2.26, "density_g_per_cm3": 1.84, "volume_Å3_per_atom": 9.3, "magnetic_order": "none", "covalent_groups_of_non_metals_per_formula_unit": {"C3H2N5O5": 1, "NH4": 1}, "dimensions_of_bonding": 0, "is_polar": false, "nearest_neighbours_Å": {"H–N": 1.01, "O–N": 1.24, "C–N": 1.29, "C–O": 1.35}, "neighbours": {"C1": "2 N at 1.32 and 1.33 Å and 1 O at 1.35 Å", "C2": "1 N at 1.29 Å, 1 O at 1.38 Å and 1 C at 1.45 Å", "C3": "2 N at 1.38 and 1.39 Å and 1 C at 1.45 Å", "H1 and H2": "1 N at 1.01 to 1.02 Å, facing 1 O at 2.09 to 2.10 Å (N–H···O 145 to 158°)", "H3": "1 N at 1.04 Å, facing 1 N at 1.84 Å (N–H···N 174°)", "H4 and H5": "1 N at 1.03 Å, facing 1 O at 1.90 to 1.92 Å (N–H···O 160 to 163°)", "H6": "1 N at 1.02 Å, facing 1 N at 2.11 Å (N–H···N 143°)", "O1, O3, O4 and O5": "1 N at 1.24 to 1.25 Å", "O2": "2 C at 1.35 and 1.38 Å (103° apart)", "N1": "2 H at 1.01 and 1.02 Å (118° apart) and 1 C at 1.33 Å", "N2 and N5": "2 O at 1.24 to 1.25 Å (120 to 121° apart) and 1 C at 1.38 to 1.39 Å", "N3 and N4": "1 C at 1.29 to 1.32 Å and 1 N at 1.39 Å (C–N–N 106 to 107°)", "N6": "4 H (1 at 1.02, 2 at 1.03 and 1 at 1.04 Å)"}, "lowest_mixture_of_other_formulas": [{"formula": "NH4HCO3", "space_group": "Pccn", "share_of_atoms": 0.417, "formation_energy_eV_per_atom": -0.965, "structure_is_from": "the Materials Project"}, {"formula": "C3H3O3N3", "space_group": "C2/c", "share_of_atoms": 0.367, "formation_energy_eV_per_atom": -0.711, "structure_is_from": "the Materials Project"}, {"formula": "N2", "space_group": "P4_2/mnm", "share_of_atoms": 0.167, "formation_energy_eV_per_atom": -0.047, "structure_is_from": "the Materials Project"}, {"formula": "CO2", "space_group": "Pa-3", "share_of_atoms": 0.05, "formation_energy_eV_per_atom": -1.384, "structure_is_from": "the Materials Project"}], "energy_above_that_mixture_meV_per_atom": 468}, "measured": ["Measured at 173 K: a = 10.165 Å, b = 7.812 Å, c = 9.959 Å and β = 102.91° (Liu et al., Chemical communications (Cambridge, England), 2019; COD 7125622). The relaxed volume is 3.5% smaller. In the measured cell, the relaxed fractional coordinates put every atom but H within 0.10 Å of its measured place, and every H within 0.34 Å. A measured place of H is often rough, above all where it was found with X-rays, which hardly see H and put it too near the atom that it is bonded to.", "Measured: volume 9.64 Å³/atom (173 K, diffraction)."], "structure": {"cell": {"a": 10.003, "b": 7.665, "c": 9.985, "beta": 103.55}, "sites": [["C", "4e", 0.1497, 0.1077, 0.0336], ["C", "4e", 0.253, 0.0319, 0.2368], ["C", "4e", 0.2784, 0.024, 0.3853], ["H", "4e", 0.0175, 0.7395, 0.0382], ["H", "4e", 0.0451, 0.1524, 0.8367], ["H", "4e", 0.3401, 0.5629, 0.3893], ["H", "4e", 0.3407, 0.5882, 0.2202], ["H", "4e", 0.4507, 0.7059, 0.3405], ["H", "4e", 0.4733, 0.4939, 0.3262], ["O", "4e", 0.093, 0.6476, 0.8559], ["O", "4e", 0.1467, 0.1344, 0.1664], ["O", "4e", 0.1882, 0.5736, 0.0656], ["O", "4e", 0.4028, 0.1314, 0.5919], ["O", "4e", 0.4492, 0.2182, 0.4006], ["N", "4e", 0.059, 0.1907, 0.9358], ["N", "4e", 0.1849, 0.5684, 0.9404], ["N", "4e", 0.2488, 0.0001, 0.0215], ["N", "4e", 0.3142, 0.5479, 0.6548], ["N", "4e", 0.3801, 0.1283, 0.4639], ["N", "4e", 0.4, 0.589, 0.3191]], "relaxed_in": "r²SCAN+rVV10", "before_relaxation": {"source": "a measured one from the Crystallography Open Database", "space_group": "P2_1/c", "cell": {"a": 10.165, "b": 7.812, "c": 9.959, "beta": 102.91}, "sites": [["C", "4e", 0.1489, 0.1083, 0.032], ["C", "4e", 0.2504, 0.0347, 0.2348], ["C", "4e", 0.2769, 0.0276, 0.3834], ["H", "4e", 0.007, 0.749, 0.038], ["H", "4e", 0.047, 0.155, 0.846], ["H", "4e", 0.354, 0.585, 0.367], ["H", "4e", 0.365, 0.593, 0.241], ["H", "4e", 0.44, 0.679, 0.334], ["H", "4e", 0.451, 0.521, 0.318], ["O", "4e", 0.0965, 0.642, 0.8594], ["O", "4e", 0.1464, 0.1362, 0.1653], ["O", "4e", 0.1917, 0.5671, 0.0673], ["O", "4e", 0.4031, 0.1323, 0.5878], ["O", "4e", 0.441, 0.2225, 0.394], ["N", "4e", 0.0588, 0.1891, 0.9359], ["N", "4e", 0.1868, 0.5628, 0.9421], ["N", "4e", 0.2442, 0.0027, 0.0179], ["N", "4e", 0.31, 0.5447, 0.653], ["N", "4e", 0.3768, 0.1302, 0.46], ["N", "4e", 0.3984, 0.5951, 0.3137]]}}, "notes_on_the_results": {"notes": ["DFT reaches this structure both by itself and after a learned potential has taken the relaxation's first steps. No distortion of lower symmetry was looked for, except any that an order of spins or orbitals brings, so the crystal may be unstable against one.", "The strongest bonds, judged by their lengths, form separate C₃H₂O₅N₅ and NH₄ groups, and the shortest contact between those is H–N at 1.84 Å. Between atoms other than H it is O–N at 2.83 Å.", "No moments survive from a start with parallel spins.", "The band gap is direct, at Γ. The conduction bands are as low at the zone-boundary point k = (0.5, 0, 0), to within 0.01 eV. Here k is in the reciprocal axes of the conventional cell."]}, "run_times": {"relaxation_and_ground_state": ["The learned potential PET-MAD, first guess at the structure, which DFT may not use (80 atoms): 37 s on 4 vCPUs (AMD EPYC).", "r²SCAN+rVV10 single point, 2 runs (80 atoms, 18 k-points, spin-polarised): 9 to 29 s each on 16 vCPUs.", "r²SCAN+rVV10 relaxation, 4 runs (80 atoms): from 29 s (12 k-points, 11 steps) to 1.7 min (18 k-points, 16 steps) on 16 vCPUs (Intel Xeon), summing to 3.3 min.", "r²SCAN+rVV10 single point with band energies, 2 runs (80 atoms, 18 k-points): 13 s (bands at 21 k-points) and 37 s (bands at 51 k-points) on 16 vCPUs (Intel Xeon).", "Together these used 79 vCPU-minutes."]}}